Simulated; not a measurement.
{"series": "The ions of HfCl₄₋ₙ(OiPr)ₙ, in the gas", "what_changes": "the number of Cl ligands that OiPr replaces, n", "about": "These values are gathered from the members' own records, and the series may have further members that aren't given here. A pair of members is compared in the methods that have both. The methods disagree on it if two put it in opposite orders, each by more than any stated margin, and it's otherwise too close to tell if one is within that margin. Signs are counted likewise. A percentage is null where the mean size is within the margin. Agreement between methods doesn't show that they're right.", "quantities": [{"quantity": "the vertical ionisation energy, in eV", "methods_and_checks": ["Single points in PySCF, in a triple-zeta basis with diffuse functions (quadruple zeta for CCSD(T)), on ωB97X-D3(BJ) structures, with a shared spin–orbit shift and, unless the value is vertical, zero-point energy. A member may never have been made. The check that follows covers only the members that are marked as within it. On 24 measured vertical ionisation energies of transition metals' compounds (d⁰ and d¹⁰ halides and oxides, metallocenes and two carbonyls), ωB97M-V is off by a mean of 0.22 eV (2.3%), which passes the limit of 5% that was set beforehand, as do its trends."], "members": [{"member": "HfCl4", "ωB97M-V": 11.99, "PBE0-D3(BJ)": 11.47, "r²SCAN-D4": 11.15, "B2GP-PLYP-D3(BJ)": 11.83, "CCSD(T)": 12.06}, {"member": "HfCl3(OiPr)", "ωB97M-V": 10.96, "PBE0-D3(BJ)": 10.52, "r²SCAN-D4": 10.15, "B2GP-PLYP-D3(BJ)": 11.11}, {"member": "Hf(OiPr)4", "ωB97M-V": 9.37, "PBE0-D3(BJ)": 8.71, "r²SCAN-D4": 8.21, "B2GP-PLYP-D3(BJ)": 9.19}], "agreement": {"margin": 0.05, "all methods": {"on_each_member's_sign": {"agree": 3, "disagree": 0}, "on_each_pair's_order": {"agree": 3, "disagree": 0}}, "PBE0-D3(BJ) against ωB97M-V": {"on_each_member's_sign": {"agree": 3, "disagree": 0}, "on_each_pair's_order": {"agree": 3, "disagree": 0}, "mean_difference": -0.54, "mean_absolute_difference_as_percent_of_the_mean_size": 5.0, "mean_absolute_difference_in_changes_between_members_as_percent_of_their_mean_size": 8.4}, "r²SCAN-D4 against ωB97M-V": {"on_each_member's_sign": {"agree": 3, "disagree": 0}, "on_each_pair's_order": {"agree": 3, "disagree": 0}, "mean_difference": -0.937, "mean_absolute_difference_as_percent_of_the_mean_size": 8.7, "mean_absolute_difference_in_changes_between_members_as_percent_of_their_mean_size": 13.4}, "B2GP-PLYP-D3(BJ) against ωB97M-V": {"on_each_member's_sign": {"agree": 3, "disagree": 0}, "on_each_pair's_order": {"agree": 3, "disagree": 0}, "mean_difference": -0.0633, "mean_absolute_difference_as_percent_of_the_mean_size": 1.5, "mean_absolute_difference_in_changes_between_members_as_percent_of_their_mean_size": 12.6}}}, {"quantity": "the adiabatic ionisation energy, in eV", "methods_and_checks": ["Single points in PySCF, in a triple-zeta basis with diffuse functions (quadruple zeta for CCSD(T)), on ωB97X-D3(BJ) structures, with a shared spin–orbit shift and, unless the value is vertical, zero-point energy. A member may never have been made. Each ion has the lowest form that any start reached. Other isomers weren't searched for, and may lie lower. The check that follows covers only the members that are marked as within it. On 23 measured adiabatic ionisation energies of transition metals' compounds (small oxides, carbonyls, Cp compounds and three monofluorides), ωB97M-V is off by a mean of 0.22 eV (2.9%), which passes the limit of 5% that was set beforehand, as do its trends."], "members": [{"member": "HfCl4", "ωB97M-V": 11.42, "PBE0-D3(BJ)": 11.23, "r²SCAN-D4": 11.2, "B2GP-PLYP-D3(BJ)": 11.41, "CCSD(T)": 11.51}, {"member": "HfCl3(OiPr)", "ωB97M-V": 10.11, "PBE0-D3(BJ)": 9.94, "r²SCAN-D4": 9.81, "B2GP-PLYP-D3(BJ)": 10.17}, {"member": "Hf(OiPr)4", "note": "In r²SCAN-D4 the adiabatic ionisation energy is above the vertical one, by up to 0.10 eV in electronic energy, which a method's own lowest structures and states couldn't give. These are single points on ωB97X-D3(BJ)'s, so at least one of the two values is poor there.", "ωB97M-V": 8.69, "PBE0-D3(BJ)": 8.48, "r²SCAN-D4": 8.3, "B2GP-PLYP-D3(BJ)": 8.73}], "agreement": {"margin": 0.05, "all methods": {"on_each_member's_sign": {"agree": 3, "disagree": 0}, "on_each_pair's_order": {"agree": 3, "disagree": 0}}, "PBE0-D3(BJ) against ωB97M-V": {"on_each_member's_sign": {"agree": 3, "disagree": 0}, "on_each_pair's_order": {"agree": 3, "disagree": 0}, "mean_difference": -0.19, "mean_absolute_difference_as_percent_of_the_mean_size": 1.9, "mean_absolute_difference_in_changes_between_members_as_percent_of_their_mean_size": 1.5}, "r²SCAN-D4 against ωB97M-V": {"on_each_member's_sign": {"agree": 3, "disagree": 0}, "on_each_pair's_order": {"agree": 3, "disagree": 0}, "mean_difference": -0.303, "mean_absolute_difference_as_percent_of_the_mean_size": 3.0, "mean_absolute_difference_in_changes_between_members_as_percent_of_their_mean_size": 6.2}, "B2GP-PLYP-D3(BJ) against ωB97M-V": {"on_each_member's_sign": {"agree": 3, "disagree": 0}, "on_each_pair's_order": {"agree": 3, "disagree": 0}, "mean_difference": 0.03, "mean_absolute_difference_as_percent_of_the_mean_size": 0.4, "mean_absolute_difference_in_changes_between_members_as_percent_of_their_mean_size": 2.6}}}, {"quantity": "the adiabatic electron affinity, in eV", "methods_and_checks": ["Single points in PySCF, in a triple-zeta basis with diffuse functions (quadruple zeta for CCSD(T)), on ωB97X-D3(BJ) structures, with a shared spin–orbit shift and, unless the value is vertical, zero-point energy. A member may never have been made. Each ion has the lowest form that any start reached. Other isomers weren't searched for, and may lie lower. The check that follows covers only the members that are marked as within it. On 36 measured adiabatic electron affinities of transition metals' compounds (mostly oxides and carbonyls, with only two halides), ωB97M-V is off by a mean of 0.20 eV (9.8%), which passes the limit of 12% that was set beforehand, as do its trends."], "members": [{"member": "HfCl4", "ωB97M-V": 1.18, "PBE0-D3(BJ)": 1.12, "r²SCAN-D4": 1.12, "B2GP-PLYP-D3(BJ)": 1.07, "CCSD(T)": 1.14}, {"member": "HfCl3(OiPr)", "ωB97M-V": 0.61, "PBE0-D3(BJ)": 0.58, "r²SCAN-D4": 0.6, "B2GP-PLYP-D3(BJ)": 0.52}, {"member": "Hf(OiPr)4", "note": "In ωB97M-V the anion lies above the neutral and a free electron, so it's at best metastable.", "ωB97M-V": -0.67, "PBE0-D3(BJ)": -0.68, "r²SCAN-D4": -0.56, "B2GP-PLYP-D3(BJ)": -0.73}], "agreement": {"margin": 0.05, "all methods": {"on_each_member's_sign": {"agree": 3, "disagree": 0}, "on_each_pair's_order": {"agree": 3, "disagree": 0}}, "PBE0-D3(BJ) against ωB97M-V": {"on_each_member's_sign": {"agree": 3, "disagree": 0}, "on_each_pair's_order": {"agree": 3, "disagree": 0}, "mean_difference": -0.0333, "mean_absolute_difference_as_percent_of_the_mean_size": 4.1, "mean_absolute_difference_in_changes_between_members_as_percent_of_their_mean_size": 2.7}, "r²SCAN-D4 against ωB97M-V": {"on_each_member's_sign": {"agree": 3, "disagree": 0}, "on_each_pair's_order": {"agree": 3, "disagree": 0}, "mean_difference": 0.0133, "mean_absolute_difference_as_percent_of_the_mean_size": 7.3, "mean_absolute_difference_in_changes_between_members_as_percent_of_their_mean_size": 9.2}, "B2GP-PLYP-D3(BJ) against ωB97M-V": {"on_each_member's_sign": {"agree": 3, "disagree": 0}, "on_each_pair's_order": {"agree": 3, "disagree": 0}, "mean_difference": -0.0867, "mean_absolute_difference_as_percent_of_the_mean_size": 10.6, "mean_absolute_difference_in_changes_between_members_as_percent_of_their_mean_size": 2.7}}}, {"quantity": "the peak of the total cross section for ionisation by electrons, in Å²", "methods_and_checks": ["The binary-encounter-Bethe (BEB) model, on PySCF's Hartree–Fock orbitals with its threshold moved to DFT's ionisation energy, or on G₀W₀'s levels from ωB97X-D3(BJ). Both have core potentials beyond Ne. On 1 measured peak cross section of a transition metal's compound, BEB on Hartree–Fock's levels is off by 0.30 Å² (2.0%), but that is too few to judge."], "members": [{"member": "HfCl4", "BEB on Hartree–Fock's levels": 15.4, "BEB on G₀W₀'s levels": 17.0}, {"member": "HfCl3(OiPr)", "BEB on Hartree–Fock's levels": 21.4, "BEB on G₀W₀'s levels": 24.1}, {"member": "Hf(OiPr)4", "BEB on Hartree–Fock's levels": 41.3, "BEB on G₀W₀'s levels": 47.2}], "agreement": {"BEB on G₀W₀'s levels against BEB on Hartree–Fock's levels": {"on_each_member's_sign": {"agree": 3, "disagree": 0}, "on_each_pair's_order": {"agree": 3, "disagree": 0}, "mean_difference": 3.4, "mean_absolute_difference_as_percent_of_the_mean_size": 13.1, "mean_absolute_difference_in_changes_between_members_as_percent_of_their_mean_size": 16.6}}}, {"quantity": "the mean static electronic polarisability, in Å³", "methods_and_checks": ["ωB97M-V without its VV10 term, in PySCF, with all electrons in x2c-TZVPPall and diffuse functions. The polarisability is the electronic part alone, from the dipole in small static fields. The check that follows covers only the members that are marked as within it. On 16 measured polarisabilities (of hydrides, halides, three metallocenes and OsO4), ωB97M-V is off by a mean of 0.31 Å³ (3.6%), which passes the limit of 6% that was set beforehand, as do its trends."], "members": [{"member": "HfCl4", "ωB97M-V": 13.9}, {"member": "HfCl3(OiPr)", "ωB97M-V": 18.2}, {"member": "Hf(OiPr)4", "ωB97M-V": 30.9}]}]}